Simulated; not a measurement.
{"material": "amorphous SiO₂/largely crystalline HfO₂ with an oxide layer of 75% Ca and 25% Nb", "family": "dipole layers between amorphous silica and largely crystalline hafnia", "design": {"dopant": "Nb", "codopant": "Ca", "share": 75}, "added_cations_1e14_per_cm2": {"Ca": 5.44, "Nb": 1.81}, "method": "Learned potentials made this structure. NEP89 quenched the two films, and PET-MAD relaxed them, and then, with every mass set to 25 u, melted the middle of the stack at 5000 K, held it at 3200 K for 4.5 ps, cooled it to 1400 K in 9 ps and then to 100 K, and relaxed it. r²SCAN at 500 eV (PAW, Γ point, dipole correction) then relaxed it for up to 12 steps, towards 0.12 eV/Å. Atoms tagged 0 stayed where the potentials put them, and those tagged 2 moved as one body. The undoped stacks' and crystalline oxides' values were calculated beforehand in the DFT code, with the same PAW files. A threshold shift is the vacuum step of a blank, which is the same stack with a layer of HfO₂, less this stack's.", "check_against_measurements": "This method missed its check: for six elements, differences between mean shifts were 0.32 V off, where 0.25 was allowed and predicting no change gives 0.44. That supports a large change's direction, and not its size. The other quantities are unchecked. No measured shift was compared for Ca. No measured shift was compared for Nb.", "limits": "There is no silicon channel, gate metal or fixed charge, and the layer was put at the interface by hand. The potentials have no explicit long-range electrostatics. PET-MAD's energies favour large dipoles more than r²SCAN's do, so it probably exaggerates differences between layers. The slab's free faces can set its gap. The melt's height is fixed by an assumed volume for each oxide, which the added thickness mostly repeats.", "note": "This is one small glass. Its step scatters from glass to glass by 0.6 to 1.2 V, depending on the layer, so only the mean of many is a prediction. A state's shares are as the DFT code divides it among the atoms, and another division would give other shares.", "zero_of_the_shifts": "The blank only adds HfO₂ to HfO₂, which should shift nothing, yet its vacuum step lies 0.26 ± 0.05 V from that of the stack with no layer, for an unknown cause. So the zero of these shifts is unsure by about that much, and those from the blank were mostly more negative than the measured ones.", "threshold_shift_of_all_cells_V": {"mean": -0.777, "standard_error": 0.077, "cells": 128, "mean_from_the_stack_with_no_layer": -0.513}, "r2SCAN": {"vacuum_step_hafnia_less_silica_eV": -1.857, "slab_gap_eV": 3.307, "highest_filled_state_shares": {"O": 0.95, "Si": 0.04, "Hf": 0.0, "Nb": 0.0, "Ca": 0.01}, "lowest_empty_state_shares": {"O": 0.33, "Si": 0.01, "Hf": 0.03, "Nb": 0.62, "Ca": 0.01}, "threshold_shift_V": 0.468, "largest_force_left_eV_per_angstrom": 0.053, "dopants": {"Ca": {"effective_coordination_number": 4.41, "oxygen_bond_angstrom": 2.356, "share_of_its_oxygens_on_Si": 0.65, "share_of_its_oxygens_on_Hf": 0.35}, "Nb": {"effective_coordination_number": 4.21, "oxygen_bond_angstrom": 1.893, "share_of_its_oxygens_on_Si": 0.22, "share_of_its_oxygens_on_Hf": 0.56}}, "Si_O_Si_bridges": 42, "oxygens_on_one_Si": 12, "O_O_bonds": 0}, "structure_from_the_learned_potentials": {"cell_angstrom": [10.5, 10.5, 29.0], "elements": "O O O Si O O Si Si O O O O O O Si O O Si Si O O O Si O O Si Si Si Si O O O Si Si O O O O O O O O O Si O Si O O O O O O Si Si Si O Si O Si O Si O O Si O Si Si O O O O O O O Hf O O O Hf O O O Hf O O O O Hf Hf Hf O Hf Hf Hf O Hf Hf O Hf O Hf Hf O O O Hf Hf O O O O O Hf O O O Hf O O O Hf Hf O Hf O Hf Hf O O O O O O O O O Hf O O O O O O O Nb O O O Ca O Ca O Ca Ca O O Nb O O O Ca O Ca", "tags": "0010101110110011100001100000111101010111100011001100110001111111000011002121222112111212221121211121112122122111121222122221211111122211222212121111111111111111111", "positions_angstrom": [[1.993, 1.491, 8.893], [4.124, 2.274, 7.496], [1.197, 9.707, 12.488], [9.264, 4.665, 5.972], [9.045, 8.994, 10.171], [5.684, 2.677, 5.464], [4.4, 9.804, 9.607], [0.427, 2.583, 12.437], [8.067, 0.973, 10.111], [8.797, 4.752, 7.526], [4.245, 8.264, 10.029], [0.467, 5.616, 9.451], [2.145, 7.383, 7.956], [10.11, 0.345, 8.648], [4.968, 4.686, 9.698], [7.204, 0.72, 12.554], [3.742, 3.482, 9.69], [0.971, 0.713, 7.885], [4.201, 2.12, 5.89], [4.209, 0.537, 5.528], [8.827, 8.846, 5.981], [1.652, 1.65, 11.916], [8.732, 10.233, 9.252], [0.707, 1.694, 6.602], [6.186, 9.282, 5.961], [2.077, 8.446, 6.723], [9.853, 7.606, 6.291], [4.667, 9.713, 6.349], [5.856, 3.449, 12.145], [5.249, 0.348, 15.0], [7.331, 3.372, 12.889], [6.333, 4.506, 8.839], [0.854, 7.152, 8.92], [7.947, 1.92, 13.371], [7.365, 2.613, 7.595], [3.974, 5.934, 9.438], [4.688, 10.034, 7.937], [5.926, 2.304, 10.985], [3.072, 6.374, 11.873], [1.619, 7.724, 10.254], [4.654, 10.188, 18.321], [10.065, 7.369, 7.917], [2.804, 2.816, 5.317], [7.881, 3.848, 8.513], [2.027, 0.034, 17.728], [2.328, 9.442, 16.534], [1.689, 9.894, 7.328], [1.978, 3.761, 7.594], [9.482, 6.0, 11.582], [5.741, 10.302, 10.364], [3.549, 8.567, 6.048], [7.71, 10.076, 7.984], [2.377, 0.136, 11.889], [9.936, 4.914, 10.545], [2.926, 2.761, 8.463], [8.186, 3.61, 5.298], [1.425, 3.113, 6.209], [3.096, 10.431, 10.419], [6.721, 0.898, 10.981], [3.674, 0.194, 12.89], [4.045, 9.914, 14.271], [9.575, 1.834, 12.986], [5.433, 4.758, 11.27], [3.257, 7.06, 10.457], [9.304, 6.249, 5.555], [7.235, 2.443, 5.973], [7.643, 9.903, 6.374], [7.726, 0.898, 5.682], [8.756, 3.932, 9.87], [0.358, 3.721, 11.296], [0.268, 4.088, 5.638], [0.856, 7.983, 5.74], [8.329, 4.851, 23.649], [9.335, 6.574, 18.082], [1.785, 3.098, 23.273], [1.647, 4.8, 19.833], [8.327, 1.352, 23.645], [0.314, 10.1, 21.888], [9.7, 8.349, 22.174], [4.183, 1.419, 20.092], [2.662, 10.284, 15.177], [0.312, 3.101, 21.886], [5.273, 8.17, 18.12], [8.507, 9.712, 14.934], [6.948, 4.82, 19.775], [3.037, 10.106, 21.69], [4.146, 8.254, 19.963], [1.786, 10.099, 23.275], [1.786, 6.598, 23.269], [7.037, 6.599, 23.277], [4.259, 2.949, 18.008], [2.848, 3.132, 19.545], [4.452, 8.351, 22.172], [2.973, 10.129, 19.562], [3.08, 8.351, 23.641], [8.231, 10.159, 19.529], [7.944, 6.679, 19.56], [6.916, 8.607, 19.409], [7.033, 3.098, 23.274], [1.662, 8.483, 19.531], [8.111, 3.114, 19.62], [0.167, 4.881, 18.391], [0.637, 1.35, 23.701], [5.783, 4.704, 16.172], [3.08, 4.848, 23.64], [9.7, 1.349, 22.174], [0.304, 1.407, 18.221], [5.889, 8.353, 23.702], [5.562, 3.098, 21.884], [3.478, 8.408, 16.908], [9.501, 1.387, 19.98], [2.864, 4.205, 15.555], [5.589, 1.435, 18.572], [3.038, 6.601, 21.686], [4.12, 6.34, 17.989], [5.564, 6.601, 21.887], [4.447, 1.348, 22.174], [0.639, 4.852, 23.699], [9.442, 3.094, 18.063], [8.288, 10.1, 21.69], [7.035, 10.099, 23.274], [9.698, 4.85, 22.174], [8.33, 8.349, 23.647], [5.523, 4.791, 18.217], [0.639, 8.347, 23.7], [2.783, 6.558, 19.521], [0.139, 8.177, 18.222], [6.27, 8.63, 16.359], [1.361, 6.498, 18.018], [1.497, 3.249, 17.822], [9.766, 10.106, 18.115], [8.286, 6.599, 21.691], [0.314, 6.599, 21.88], [5.888, 4.849, 23.698], [6.963, 1.329, 19.984], [9.443, 4.842, 20.033], [4.451, 4.849, 22.17], [5.886, 1.349, 23.7], [3.033, 3.095, 21.686], [3.079, 1.351, 23.649], [4.184, 4.786, 19.993], [8.284, 3.103, 21.69], [1.685, 1.394, 19.713], [5.566, 10.1, 21.881], [6.999, 10.216, 15.776], [4.317, 8.369, 14.23], [10.38, 4.662, 16.171], [6.578, 6.558, 18.077], [4.159, 6.53, 15.462], [6.806, 3.042, 17.982], [0.208, 10.332, 14.596], [4.659, 3.317, 13.2], [4.737, 2.885, 15.348], [2.867, 4.232, 12.064], [9.395, 8.35, 20.001], [0.857, 8.757, 16.324], [1.188, 3.454, 15.703], [7.211, 0.369, 17.571], [7.658, 1.851, 14.964], [1.06, 3.34, 13.739], [10.238, 8.077, 11.686], [0.481, 1.677, 16.041], [8.017, 3.781, 16.176]]}, "structure_after_r2SCAN": {"cell_angstrom": [10.5, 10.5, 29.0], "elements": "O O O Si O O Si Si O O O O O O Si O O Si Si O O O Si O O Si Si Si Si O O O Si Si O O O O O O O O O Si O Si O O O O O O Si Si Si O Si O Si O Si O O Si O Si Si O O O O O O O Hf O O O Hf O O O Hf O O O O Hf Hf Hf O Hf Hf Hf O Hf Hf O Hf O Hf Hf O O O Hf Hf O O O O O Hf O O O Hf O O O Hf Hf O Hf O Hf Hf O O O O O O O O O Hf O O O O O O O Nb O O O Ca O Ca O Ca Ca O O Nb O O O Ca O Ca", "tags": "0010101110110011100001100000111101010111100011001100110001111111000011002121222112111212221121211121112122122111121222122221211111122211222212121111111111111111111", "positions_angstrom": [[1.993, 1.491, 8.893], [4.124, 2.274, 7.496], [1.418, 9.718, 12.455], [9.264, 4.665, 5.972], [9.12, 8.961, 10.159], [5.684, 2.677, 5.464], [4.471, 9.771, 9.58], [0.57, 2.61, 12.314], [8.128, 0.942, 10.097], [8.797, 4.752, 7.526], [4.278, 8.241, 10.021], [0.47, 5.613, 9.397], [2.145, 7.383, 7.956], [10.11, 0.345, 8.648], [4.973, 4.682, 9.655], [7.298, 0.746, 12.516], [3.766, 3.471, 9.684], [0.971, 0.713, 7.885], [4.201, 2.12, 5.89], [4.209, 0.537, 5.528], [8.827, 8.846, 5.981], [1.816, 1.674, 11.875], [8.759, 10.193, 9.239], [0.707, 1.694, 6.602], [6.186, 9.282, 5.961], [2.077, 8.446, 6.723], [9.853, 7.606, 6.291], [4.667, 9.713, 6.349], [5.995, 3.433, 12.041], [5.591, 0.436, 14.832], [7.502, 3.392, 12.72], [6.336, 4.524, 8.795], [0.854, 7.152, 8.92], [8.119, 1.956, 13.237], [7.365, 2.613, 7.595], [3.954, 5.916, 9.44], [4.688, 10.034, 7.937], [6.003, 2.283, 10.894], [3.158, 6.403, 11.903], [1.638, 7.685, 10.267], [5.096, 10.308, 18.137], [10.065, 7.369, 7.917], [2.804, 2.816, 5.317], [7.881, 3.848, 8.513], [2.432, 0.114, 17.568], [2.732, 9.541, 16.356], [1.689, 9.894, 7.328], [1.978, 3.761, 7.594], [9.598, 5.97, 11.606], [5.815, 10.235, 10.365], [3.549, 8.567, 6.048], [7.71, 10.076, 7.984], [2.552, 0.173, 11.817], [9.982, 4.909, 10.509], [2.926, 2.761, 8.463], [8.186, 3.61, 5.298], [1.425, 3.113, 6.209], [3.176, 10.446, 10.327], [6.777, 0.866, 10.943], [3.918, 0.296, 12.72], [4.381, 10.045, 14.084], [9.731, 1.84, 12.858], [5.495, 4.745, 11.213], [3.276, 7.056, 10.464], [9.304, 6.249, 5.555], [7.235, 2.443, 5.973], [7.643, 9.903, 6.374], [7.726, 0.898, 5.682], [8.75, 3.959, 9.875], [0.45, 3.696, 11.148], [0.268, 4.088, 5.638], [0.856, 7.983, 5.74], [8.795, 4.979, 23.456], [9.798, 6.715, 17.904], [2.251, 3.226, 23.08], [2.112, 4.922, 19.643], [8.792, 1.48, 23.452], [0.779, 10.227, 21.695], [10.166, 8.476, 21.981], [4.654, 1.55, 19.898], [3.029, 10.414, 15.023], [0.777, 3.228, 21.693], [5.724, 8.285, 17.929], [8.851, 9.808, 14.71], [7.412, 4.95, 19.588], [3.502, 10.234, 21.497], [4.612, 8.372, 19.774], [2.251, 10.227, 23.082], [2.252, 6.726, 23.076], [7.502, 6.727, 23.084], [4.703, 3.062, 17.804], [3.303, 3.254, 19.346], [4.917, 8.479, 21.979], [3.43, 10.256, 19.373], [3.546, 8.479, 23.448], [8.681, 10.279, 19.338], [8.408, 6.805, 19.371], [7.379, 8.724, 19.217], [7.498, 3.226, 23.081], [2.126, 8.601, 19.378], [8.57, 3.24, 19.431], [0.626, 5.015, 18.204], [1.102, 1.478, 23.508], [6.196, 4.822, 15.999], [3.546, 4.976, 23.447], [10.165, 1.477, 21.981], [0.748, 1.529, 18.047], [6.354, 8.481, 23.509], [6.027, 3.226, 21.691], [3.897, 8.529, 16.736], [9.962, 1.507, 19.793], [3.202, 4.279, 15.274], [6.046, 1.551, 18.383], [3.504, 6.729, 21.493], [4.575, 6.464, 17.793], [6.03, 6.729, 21.694], [4.913, 1.476, 21.981], [1.104, 4.98, 23.506], [9.893, 3.218, 17.89], [8.753, 10.227, 21.498], [7.5, 10.227, 23.081], [10.163, 4.978, 21.981], [8.796, 8.477, 23.454], [5.981, 4.926, 18.042], [1.104, 8.474, 23.507], [3.246, 6.684, 19.334], [0.604, 8.306, 18.068], [6.638, 8.701, 16.132], [1.823, 6.631, 17.849], [1.946, 3.371, 17.63], [10.201, 10.23, 17.928], [8.752, 6.727, 21.498], [0.78, 6.726, 21.687], [6.353, 4.977, 23.506], [7.426, 1.446, 19.784], [9.906, 4.975, 19.844], [4.916, 4.977, 21.977], [6.351, 1.476, 23.507], [3.498, 3.223, 21.494], [3.544, 1.479, 23.456], [4.651, 4.908, 19.796], [8.749, 3.231, 21.497], [2.155, 1.524, 19.526], [6.032, 10.228, 21.688], [7.354, 10.307, 15.574], [4.666, 8.504, 14.01], [10.774, 4.806, 16.014], [7.042, 6.681, 17.889], [4.59, 6.697, 15.248], [7.257, 3.168, 17.804], [0.539, 10.424, 14.495], [4.859, 3.273, 13.148], [5.103, 2.98, 15.289], [3.048, 4.252, 12.128], [9.856, 8.481, 19.822], [1.271, 8.844, 16.149], [1.536, 3.559, 15.528], [7.618, 0.447, 17.364], [7.902, 1.943, 14.845], [1.185, 3.423, 13.599], [10.3, 8.081, 11.732], [0.853, 1.774, 15.898], [8.41, 3.913, 15.968]]}, "run_times": ["melt and quench of 2 cells with the learned potential PET-MAD, 64 runs (163 atoms): 3,437 to 7,328 s each on 4 vCPUs (AMD EPYC).", "r²SCAN relaxation, 128 runs (163 atoms): 124 to 927 s each on 16 vCPUs (AMD EPYC, Intel Xeon).", "HSE06 single point, 4 runs (163 atoms): 582 to 1,084 s each on 16 vCPUs (AMD EPYC, Intel Xeon)."]}